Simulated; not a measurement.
{"formula": "V6GaGe", "space_group": "Pm-3", "property": "Bader charges", "method": {"name": "r²SCAN, with Bader's analysis of the density", "program": "our DFT code", "known_error": "In our tests on over 100 crystals, our DFT code's and VASP's mean charges of an element differed by 0.01 e in the median, and by about 0.3 e at most, in perchlorates, where our DFT code's match a calculation with all the electrons."}, "notes": ["A Bader charge is not an oxidation state: in a salt it's usually smaller, and in an alloy it also counts how the atoms share the space.", "Our own script averages the atoms' charges, and gives any maximum of the density on a bond between two like atoms of a non-metal or metalloid to those atoms.", "Electrons between the atoms, as in an electride, count as an atom's unless the density has a maximum there."], "caution": "The crystal's structure or ground state is in some doubt; see the notes after the results.", "values": {"mean_charges_e": {"V": 0.43, "Ga": -1.17, "Ge": -1.43}, "mean_basin_volumes_Å3": {"V": 12.1, "Ga": 17.2, "Ge": 18.6}}, "structure": {"cell": {"a": 4.768}, "sites": [["V", "6f", 0.251, 0, 0.5], ["Ga", "1a", 0, 0, 0], ["Ge", "1b", 0.5, 0.5, 0.5]], "relaxed_in": "r²SCAN", "starting_structure": "a calculated one from the Materials Project"}, "ground_state": {"method": "r²SCAN", "program": "our DFT code", "energy_above_hull_meV_per_atom": 25, "magnetic_order": "antiferromagnetic", "kind_of_order_is_decided_in_this_method": false}, "notes_on_the_results": {"notes": ["The remaining notes are on the crystal's structure and ground state.", "The magnetic order is undecided, since the lowest states are too close to rank with confidence. DFT often gives a metal weak moments that the real one lacks, so this one's may not be real.", "In its magnetic order, a distortion shifts atoms by up to 0.01 Å, which is averaged out in the structure that is given."]}, "run_times": {"this_property": ["Our DFT code, r²SCAN single point with Bader charges (16 atoms, 432 k-points, spin-polarised): 1.8 min on 16 vCPUs (AMD EPYC)."]}}